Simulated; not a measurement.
{"formula": "NbSbO4", "space_group": "Pna2_1", "property": "the electronic and static permittivities, Born charges and optical vibrations at Γ", "method": {"name": "the dielectric response, starting from the crystal as relaxed in r²SCAN", "program": "our DFT code", "run_in": "r²SCAN", "as_run": ["Our DFT code calculated the response to a field and the vibrations at Γ by perturbation theory in r²SCAN, for the relaxed crystal."], "by_quantity": ["birefringence: r²SCAN, of the electrons alone, at long wavelengths; in size", "refractive index: r²SCAN, of the electrons alone, at long wavelengths"], "in_general": "Perturbation theory gives the electronic permittivity and, except in most magnets, the Born charges. Where it can't take the ground state's functional, another stands in. Harmonic vibrations give the ions' part. Against measurements, r²SCAN's electronic permittivity was typically 5% off (HSE06's 2%), at worst 31% high or 66% low, and the top frequency 3%. Across 120 crystals, r²SCAN's static permittivity was typically 4% off below 20, and 21% above. Our DFT code gives the electrons' response and force constants. A repeat uses VASP. Our own scripts take slopes where runs give only forces or Berry phases, impose symmetry and sum rules, find the modes, and apply Gonze and Lee's formulas."}, "notes": ["Our DFT code calculated the response to a field and the vibrations at Γ by perturbation theory in r²SCAN, for the relaxed crystal."], "structure": {"cell": {"a": 5.567, "b": 4.93, "c": 11.915}, "sites": [["Nb", "4a", 0.1066, 0.014, 0], ["Sb", "4a", 0.0405, 0.4521, 0.253], ["O", "4a", 0.0768, 0.7025, 0.4361], ["O", "4a", 0.138, 0.2188, 0.5373], ["O", "4a", 0.1474, 0.8343, 0.8359], ["O", "4a", 0.1729, 0.1667, 0.1462]], "relaxed_in": "r²SCAN", "starting_structure": "a measured one from the Crystallography Open Database"}, "values": {"electronic_permittivity": 5.63, "static_permittivity": 65.0, "refractive_index": 2.372, "birefringence": 0.037, "lowest_optical_vibration_at_Γ_in_cm⁻¹": 45, "highest_vibration_at_Γ_without_the_longitudinal_shift_in_cm⁻¹": 899, "highest_vibration_at_Γ_with_the_longitudinal_shift_in_cm⁻¹": 908}, "notes_on_the_results": {"notes": ["Electronic permittivity ε∞, with the ions held: 5.66 along a, 5.52 along b and 5.70 along c, with a mean of 5.63. Well below the gap and above the vibrations, the mean gives a refractive index of 2.372, and the birefringence is 0.037.", "Born charges in e, as means over directions: Nb +7.49 (principal values +6.62, +7.62 and +8.24), Sb +4.27 (principal values +3.23, +4.19 and +5.39), O1 −3.16 (principal values −5.63, −2.68 and −1.16), O2 −3.02 (principal values −6.26, −1.49 and −1.31), O3 −2.60 (principal values −3.68, −3.08 and −1.02), O4 −2.99 (principal values −5.38, −2.56 and −1.03). For a shift and a field along c they are +6.90, +4.90, −2.82, −1.50, −3.06 and −4.41.", "Static permittivity, with the ions free and the cell held: 28.2 along a, 39.3 along b and 127 along c, with a mean of 65.0. Of the 59.4 that the ions add to the mean, 22.3 comes from the vibration at 45 cm⁻¹ (kinetic energy 62% Sb, 20% O and 17% Nb) and 11.0 from that at 100 cm⁻¹ (48% O, 29% Sb and 23% Nb). The polar vibrations' mean frequency, weighted by what each adds and taken over inverse squares, is 67 cm⁻¹.", "Optical vibrations at Γ, without the longitudinal shift, run from 45 to 899 cm⁻¹, and number 69. The lowest one's kinetic energy is 62% Sb, 20% O and 17% Nb, and the highest one's 98% O. With the field that a long polar wave brings, the highest frequency in any direction is 908 cm⁻¹."]}, "run_times": {"this_calculation": ["Our DFT code, r²SCAN DFPT Γ-point phonons, permittivity and Born charges with their ground state (24 atoms, 24 k-points, further k-points of its own for the field's response): 3.2 min on 16 vCPUs (Intel Xeon).", "Our DFT code, r²SCAN DFPT Γ-point phonons with their ground state (24 atoms, 120 k-points): 7.3 min on 16 vCPUs (Intel Xeon).", "Together these used 2.8 vCPU-hours."]}}